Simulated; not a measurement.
{"formula": "(ClO2)GeF5", "space_group": "C222_1", "property": "Bader charges", "method": {"name": "r²SCAN+rVV10, with Bader's analysis of the density", "program": "our DFT code", "known_error": "In our tests on over 100 crystals, our DFT code's and VASP's mean charges of an element differed by 0.01 e in the median, and by about 0.3 e at most, in perchlorates, where our DFT code's match a calculation with all the electrons."}, "notes": ["A Bader charge is not an oxidation state: in a salt it's usually smaller, and in an alloy it also counts how the atoms share the space.", "Our own script averages the atoms' charges, and gives any maximum of the density on a bond between two like atoms of a non-metal or metalloid to those atoms.", "The remaining notes are on the crystal's structure and ground state.", "The gap of a halide in r²SCAN+rVV10 is typically 25 to 35% too narrow, by our tests."], "values": {"mean_charges_e": {"Ge": 2.8, "Cl": 2.46, "O": -0.83, "F": -0.72}, "mean_basin_volumes_Å3": {"Ge": 5.5, "Cl": 11.0, "O": 14.8, "F": 14.0}}, "structure": {"cell": {"a": 7.408, "b": 14.515, "c": 8.811}, "sites": [["Ge", "8c", 0.1153, 0.1155, 0.433], ["Cl", "4b", 0, 0.3879, 0.25], ["Cl", "4b", 0, 0.725, 0.25], ["O", "8c", 0.0693, 0.3244, 0.6249], ["O", "8c", 0.0928, 0.4369, 0.3643], ["F", "4a", 0.9755, 0, 0], ["F", "4b", 0, 0.0805, 0.25], ["F", "8c", 0.087, 0.1622, 0.0026], ["F", "8c", 0.1844, 0.2213, 0.3472], ["F", "8c", 0.1952, 0.4429, 0.8667], ["F", "8c", 0.2211, 0.1394, 0.6131]], "relaxed_in": "r²SCAN+rVV10", "starting_structure": "a calculated one from the Materials Project"}, "ground_state": {"method": "r²SCAN+rVV10", "program": "our DFT code", "energy_above_hull_meV_per_atom": 0, "magnetic_order": "none"}, "run_times": {"this_property": ["Our DFT code, r²SCAN+rVV10 single point with Bader charges (36 atoms, 90 k-points): 39 s on 16 vCPUs (AMD EPYC)."]}}